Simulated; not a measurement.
{"formula": "CaRh12B6", "space_group": "R-3m", "property": "optical response and colour of a metal", "method": {"name": "r²SCAN", "program": "dft", "known_error": "In our tests on 21 metals, its reflectance near 633 nm missed the measured one by 4 percentage points in the median, but by 19 to 28 in copper, TiN and AuAl₂, and in an earlier test by 38 in VN."}, "notes": ["The spectrum is that of independent particles, without local fields or spin–orbit coupling. The free electrons' damping isn't calculated, but taken as 0.1 eV. The transitions between bands are smeared by 0.1 eV, and their lifetimes, which would smooth peaks and dips, are left out.", "A reflectance is a flat surface's at normal incidence, and the colour is that of its mirror reflection in daylight. They and ε are means over polarisations. The film is free-standing and has that mean ε, and the sunlight is AM1.5G. The sphere is far smaller than the wavelength, and a value for a range is a mean over photon energy.", "The lowest plasmon is taken as the first energy at which ε₁ rises through zero with an ε₂ under 2, or under 5 if that zero is sharp. The strongest peak of energy loss can lie far higher. Over 8 eV ε₁ often grazes zero, so the plasmon can be many eV wide, and another zero could have counted. Its energy hasn't been tested against measurement."], "values": {"unscreened_plasma_energy_of_free_electrons_eV": 3.17, "least_unscreened_plasma_energy_over_polarisations_eV": 3.01, "polarisation_of_plasmon_and_onset": "along c", "lowest_plasmon_eV": 22.4, "interband_onset_eV": null, "reflectance_percent": {"450 nm": 56, "550 nm": 57, "633 nm": 60, "650 nm": 61}, "permittivity_at_633_nm": {"ε1": -5.3, "ε2": 23}, "interband_ε2": {"0.5 eV": 87, "0.75 eV": 53, "1 eV": 39, "1.25 eV": 35, "1.5 eV": 32, "2 eV": 22, "3 eV": 14, "5 eV": 8.1}, "plasmonic_quality_−ε1/ε2_at_633_nm": 0.23, "colour_CIELAB": {"L*": 80, "a*": 2, "b*": 1, "C*": 2}, "sunlight_absorbed_by_an_opaque_piece_percent": 37, "daylight_through_a_10_nm_film_percent": 21, "width_of_hyperbolic_range_eV": 0.0, "absorption_of_a_small_sphere_in_water_um2_per_um3": {"400 to 700 nm": 14, "700 to 1350 nm": 4.3}, "mean_interband_ε2_from_800_to_2500_nm": 45}, "structure": {"cell": {"a": 10.144, "c": 8.013}, "sites": [["Ca", "3a", 0, 0, 0], ["Rh", "18g", 0.3663, 0, 0.5], ["Rh", "18h", 0.0886, 0.9114, 0.3634], ["B", "18h", 0.1459, 0.8541, 0.6204]], "relaxed_in": "r²SCAN", "starting_structure": "a calculated one from the Alexandria database"}, "ground_state": {"method": "r²SCAN", "program": "dft", "energy_above_hull_meV_per_atom": 40, "magnetic_order": "none"}, "notes_on_the_results": {"notes": ["The free electrons' plasma energy is 3.17 eV (3.0 across c and 3.5 along c). The plasmon is given for light polarised along c, where the crystal conducts best. That polarisation's ε₁ first rises through zero at 4.86 eV, but with an ε₂ of 7.9 that is too damped to count as a plasmon. The lowest zero that is sharp, or has little loss, is the plasmon at 22.40 eV.", "For light polarised along c, the ε₂ of the transitions between bands is already over 1 at 0.3 eV, the lowest energy that is looked at, so no onset is given. A clear window, in which it stays under 1 just above the plasmon, is looked for only where the plasmon lies under 5 eV.", "At 633 nm, depending on the polarisation, it reflects 61% across c and 59% along c, a contrast of 2 points.", "The absorption of a small sphere of it in water has no strong, clear peak between 0.5 and 5 eV, but rises to 56 μm² per μm³ by 5 eV. The sphere's plasmon needs ε₁ near −3.5 and a small ε₂.", "From 5.65 eV to 6.24 eV, ε₁ is negative for one polarisation and positive for another, and that is the widest of several such stretches. But to count as hyperbolic it has to be larger in size than ε₂ in both, and no such range is 0.05 eV wide. Within that stretch it comes nearest at 6.08 eV, where ε is −0.66 + 7.1i across c and 0.63 + 7.7i along c."]}, "run_times": {"this_property": ["r²SCAN single point with independent-particle optics (19 atoms, 7×7×7 k-mesh, 261 bands, k·p interpolation between the k-points): 77 s on 16 vCPUs (Intel Xeon)."]}}